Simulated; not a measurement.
{"formula": "MgZnTe2", "space_group": "R3m", "property": "lattice thermal conductivity", "of": {"temperature_K": 600}, "method": {"name": "the phonons' Boltzmann equation with three-phonon, four-phonon and isotope scattering, and wave-like tunnelling between branches, on forces from r²SCAN+rVV10", "program": "The DFT code, phono3py 4.13 and FourPhonon 1.3, with our own scripts for the force constants", "known_error": "In our tests near 300 K, some in PBEsol, crystals that were too anharmonic for this method or had imaginary modes came out at 0.3 to 4 times the measured value."}, "notes": ["Mg and Zn are ordered here on sites with like surroundings, over which a real sample may mix them at random. The conductivity is the ordered model's. Scattering by disorder is left out, so the disordered alloy's may be several times lower, above all where it mixes unlike masses.", "An element's sites are numbered in the order in which the structure lists them.", "Wavevectors q are in the reciprocal axes of the conventional cell.", "The values leave out spin–orbit coupling.", "The remaining notes are on the crystal's structure and ground state.", "The gap in r²SCAN+rVV10 is typically 20 to 30% too narrow, by our tests.", "With spin–orbit coupling a gap in r²SCAN+rVV10 is usually too narrow, so it needn't be nearer the real one than the gap without."], "caution": "Some of these results are doubtful; see the notes after them.", "values": {"conductivity_W_per_m_K": null}, "structure": {"cell": {"a": 4.413, "c": 21.85}, "sites": [["Mg", "3a", 0, 0, 0], ["Zn", "3a", 0, 0, 0.4994], ["Te", "3a", 0, 0, 0.1277], ["Te", "3a", 0, 0, 0.6202]], "relaxed_in": "r²SCAN+rVV10", "starting_structure": "a calculated one from the Alexandria database"}, "ground_state": {"method": "r²SCAN+rVV10", "program": "dft", "energy_above_hull_meV_per_atom": 24, "magnetic_order": "none"}, "notes_on_the_results": {"notes": ["The conductivity isn't settled, since in displacements as large as thermal motion's at 600 K the cubic forces are 31.3% of the harmonic ones, and we trust force constants of the lattice at rest only up to 30%. Its phonons' widths are on average 2.9% of their frequencies. The fitted force constants give no imaginary phonon.", "The solution itself came to 4.08 W/(m K), as a mean over directions. That and the figures below may be far off, and count as no values. In our tests, crystals that were too anharmonic mostly came out at 0.4 to 0.9 times their measured conductivities, but CuI at 4 times. The force constants were fitted to the forces in 150 randomly displaced supercells, with Born charges found by perturbation theory with r²SCAN.", "By direction, the solution came to 4.21 W/(m K) in the plane of a and b, and 3.82 along c.", "The heat capacity is 1.33 MJ/(m³ K). In displacements as large as classical thermal motion's, the cubic forces are 31% of the harmonic ones. The strongest bonds set that figure, which says little of a loosely held atom. Over all the modes, most of which carry little heat, the phonons' widths are on average 2.9% of their frequencies, and would be 1.0% without four-phonon scattering. Four-phonon collisions make 29% of the scattering of those that carry the heat.", "Half of the heat is carried by phonons below 35 cm⁻¹, and nine tenths below 75, in a spectrum that reaches 295 and whose widest gap runs from 192 to 255. Half is carried by free paths of over 42 nm, in modes that hold 1.6% of the heat capacity. Half is carried by phonons that are faster than 1.9 km/s, and half by those that live longer than 26 ps. These medians follow whichever modes still carry the heat, so more scattering can raise them.", "By frequency, in steps of 10 cm⁻¹ from zero, the shares of the heat are 6, 15, 20, 17, 12, 8, 9, 5, 3 and 2%, with 4% above 100. By branch, counted from the lowest at each wavevector, the first 6 carry 26, 29, 20, 10, 13 and 1%, and the other 6 together 1%.", "These are the 8 modes with the largest shares of the heat on this mesh of 3,249 wavevectors, each with its number of equivalent wavevectors, its frequency, speed and lifetime, and their joint share: branch 3 at q = (1/19, 0, 0), ×6, 18 cm⁻¹, 4.0 km/s, 74 ps, 3.0%; branch 3 at q = (0, 0, 1/3), ×2, 21 cm⁻¹, 4.1 km/s, 130 ps, 2.5%; branch 3 at q = (0, 1/19, 1/3), ×6, 26 cm⁻¹, 3.7 km/s, 70 ps, 2.4%; branch 1 at q = (1/19, 0, 0), ×6, 8 cm⁻¹, 2.0 km/s, 230 ps, 2.4%; branch 2 at q = (1/19, 0, 0), ×6, 9 cm⁻¹, 2.0 km/s, 210 ps, 2.3%; branch 3 at q = (1/19, 0, 1/3), ×6, 25 cm⁻¹, 3.6 km/s, 69 ps, 2.2%; branch 3 at q = (1/19, 1/19, 0), ×6, 30 cm⁻¹, 3.6 km/s, 59 ps, 1.6%; branch 2 at q = (1/19, 0, 1/3), ×6, 14 cm⁻¹, 2.0 km/s, 140 ps, 1.5%. The modes nearest Γ also stand for the longer waves that the mesh misses, so their shares, and those of the lowest frequencies, depend on the mesh. The four-phonon rates are sampled at random, so the lifetime and share of a mode that is scattered mostly that way can be far off.", "It would be 50% higher without four-phonon scattering, 1% higher with one isotope of each element, and 1% lower by relaxation times, which treat every collision as resisting the flow. Tunnelling between modes gives 2% of it, or 0.08 W/(m K), which is left out of the shares of the heat above. Our own correction for the longest sound waves, which phono3py's mesh samples poorly, gives 9% of the conductivity. In grains of 100 nm, whose walls scatter every phonon, it is 2.55 W/(m K), or 62% as much. Of the heat in those grains, tunnelling aside, half is carried below 47 cm⁻¹ and nine tenths below 84, and the lowest three branches carry 64%. With tunnelling, the conductivity within such a grain is 2.74 W/(m K) along a, 2.74 along b and 2.18 along c.", "By the fitted force constants, the lowest optical mode at Γ is 40 cm⁻¹, moving the atoms mostly perpendicular to c, with 74% of its kinetic energy on Te (47% on Te2 and 27% on Te1) and 17% on Zn; and the lowest mode of the waves that double the cell, at q = (0, 0, 3/2), is 27 cm⁻¹, moving the atoms mostly perpendicular to c, with 68% of its kinetic energy on Te (49% on Te1 and 19% on Te2) and 29% on Zn. Under 40 cm⁻¹ the fit can be off by tens of cm⁻¹, and can hide a weak instability. A mode can be low because its atoms are heavy, so these shares needn't show which atom is held most loosely.", "A separate calculation of its harmonic spectrum, by frozen waves, found no imaginary mode at its own wavevectors.", "The remaining notes are on the crystal's structure and ground state.", "Another structure of this formula, one from Alexandria in space group I-42d, lies 9 meV per atom below the crystal."]}, "run_times": {"this_property": ["Drawing of randomly displaced supercells: 1 s on 4 vCPUs (AMD EPYC).", "r²SCAN+rVV10 single point, 98 runs: from 8 s (20 atoms, 16 k-points) to 20 s (32 atoms, 18 k-points) on 16 vCPUs (AMD EPYC), summing to 19 min.", "r²SCAN+rVV10 single point, 56 runs: from 9 s (16 atoms, 2×2×2 k-mesh) to 24 s (24 atoms, 2×2×2 k-mesh) on 4 vCPUs (AMD EPYC), summing to 17 min.", "r²SCAN DFPT permittivity and Born charges with their ground state (4 atoms, 108 k-points, 500-point k-mesh for the density and further k-points of its own for the field's response): 87 s on 4 vCPUs (AMD EPYC).", "phono3py and FourPhonon, phonon Boltzmann transport with three-phonon scattering and randomly sampled four-phonon processes, after a fit of force constants to given forces (4 atoms, 3,249 three-phonon q-points): 2.4 min on 16 vCPUs (AMD EPYC).", "Together these used 7.0 vCPU-hours."]}}